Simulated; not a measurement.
{"formula": "MnCu6Au5", "space_group": "Immm", "property": "orbital make-up of the electronic states", "method": {"name": "r²SCAN, with Löwdin's projections of the states", "program": "our DFT code", "known_error": "In our tests on 61 crystals, our DFT code and VASP agreed within 0.05 eV on a centre and 1 point on a share nine times in ten, but another choice of orbitals often changes a share by 10 to 60% of itself, and typically moves a centre by 0.1 eV, or by 0.3 for an early metal's d and 0.7 for a metal's p."}, "notes": ["Our DFT code projects the states on free atoms' orbitals, made orthogonal by Löwdin's method, and our own script averages over energy, so counts and shares are approximate.", "A shell's centre is the mean energy of the middle 80% of its filled states, over all its element's atoms, and its marks are the means around their 10% and 90% points. Its count includes its share of the bonds, so a formally empty shell has one too.", "Energies are from the Fermi level, and states are counted down to −12 eV. A shell may have gaps between its marks, so its centre is a mean and needn't be a level. Weight in a distant band can pull a mark far out, and the centre too.", "Densities of states are of both spins, and are converged to about 5%, except beside narrow peaks and in dips. Those at the Fermi level are averaged over about 0.1 eV, so beside a steep edge they take in its tail.", "These states are calculated without spin–orbit coupling, which would split Au 5d.", "The remaining notes are on the crystal's structure and ground state.", "r²SCAN can give a metal moments that are too large, or that the real one lacks, and can choose the wrong order."], "caution": "Some of these results are doubtful; see the notes after them.", "structure": {"cell": {"a": 3.94, "b": 7.298, "c": 11.975}, "sites": [["Mn", "2a", 0, 0, 0], ["Cu", "4h", 0, 0.2464, 0.5], ["Cu", "8l", 0, 0.251, 0.1664], ["Au", "2d", 0.5, 0, 0.5], ["Au", "4i", 0, 0, 0.33], ["Au", "4j", 0.5, 0, 0.1578]], "relaxed_in": "r²SCAN", "starting_structure": "a calculated one from the Alexandria database"}, "values": {"filled_shells": {"Mn 3d": {"electrons_per_atom": 5.5, "centre_eV": -3.43, "lower_mark_eV": -5.5, "upper_mark_eV": -1.7}, "Cu 3d": {"electrons_per_atom": 9.8, "centre_eV": -2.65, "lower_mark_eV": -4.5, "upper_mark_eV": -1.8}, "Au 5d": {"electrons_per_atom": 9.7, "centre_eV": -4.99, "lower_mark_eV": -6.6, "upper_mark_eV": -2.4}}, "states_at_the_fermi_level_per_eV_per_atom": 0.33, "mean_states_per_eV_per_atom_in_ranges_from_the_fermi_level": {"−1.5 to 0 eV": 0.33, "−0.3 to 0 eV": 0.32, "0 to 0.3 eV": 0.3, "0 to 1.5 eV": 0.32}, "shares_at_the_fermi_level_percent": {"Cu 3d": 16, "Mn 3d": 11, "Au 5d": 11, "the rest": 61}, "states_at_the_fermi_level_per_eV_per_atom_of_its_element": {"Mn 3d": 0.45, "Cu 3d": 0.11, "Au 5d": 0.088}}, "ground_state": {"method": "r²SCAN", "program": "our DFT code", "energy_above_hull_meV_per_atom": 33, "magnetic_order": "ferromagnetic", "kind_of_order_is_decided_in_this_method": false}, "notes_on_the_results": {"notes": ["Within 1.5 eV of the Fermi level the density of states, per eV and atom and averaged over about 0.1 eV, is highest (0.47) at the lower end of that range. Within 1.5 eV of the Fermi level it is lowest (0.29) at −0.45 eV.", "The rest of the states lies in shells that aren't named, such as most elements' outer s, or in no orbital, as between the atoms. At the Fermi level it is so large that the named shells are a poor description. Most metals' empty p shells aren't projected on, so their neighbours' counts and shares take in part of that weight.", "The remaining notes are on the crystal's structure and ground state.", "The magnetic order is undecided, since the lowest states are too close to rank with confidence."]}, "run_times": {"this_property": ["Our DFT code, r²SCAN single point with density of states, 2 runs (12 atoms, 19×19×19 k-mesh for the density of states, spin-polarised): 3.8 min (10×10×10 k-mesh) and 5.8 min (15×15×15 k-mesh) on 16 vCPUs (AMD EPYC)."]}}